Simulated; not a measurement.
{"formula": "MnGe5Cl12", "space_group": "C2/m", "property": "refractive index and optical absorption", "method": {"name": "r²SCAN+U+rVV10 by independent particles, moved to HSE06's gap, without excitons, local fields, phonons or spin–orbit coupling", "program": "dft", "known_error": "We have no test on magnets, and in our tests on 54 other crystals with direct gaps over 1.2 eV, it missed the refractive index measured below the gap by 3% on average."}, "notes": ["In a magnet one shift for all transitions is crude, and those within an ion's own shell, which colour many such crystals, are missing. Local fields would lower the index and the absorption most for light polarised perpendicular to its layers. In our tests on four layered semiconductors, that index less the one within the layers was 0.2 to 0.6 too high, so a large birefringence may be half the real one, and a small one many times too small or of the wrong sign.", "The onsets share the error of HSE06's gap. We have no test on such magnets, and in our tests on 44 magnetic insulators of 3d metals HSE06 missed the measured gap by 0.7 eV on average.", "Coordinates of k are in the reciprocal axes of the conventional cell.", "The remaining notes are on the crystal's structure and ground state.", "In our tests on five chlorides and bromides, the gap in r²SCAN with a U was up to 1.5 eV too narrow.", "r²SCAN+U+rVV10 can choose the wrong magnetic order, or give one to a crystal that really has none."], "caution": "The crystal's structure or ground state is in some doubt; see the notes after the results.", "values": {"refractive_index_at_long_wavelengths": 2.16, "electronic_permittivity": 4.68, "refractive_index_at_589_nm": 2.25, "refractive_index_at_589_nm_by_polarisation": {"perpendicular to the ab plane": 2.17, "along b": 2.29, "along a": 2.29}, "birefringence_at_long_wavelengths": 0.108, "birefringence_at_589_nm": 0.122, "abbe_number": 18, "onset_of_direct_absorption_at_1_per_μm_eV": 3.93, "onset_above_band_gap_eV": 0.44, "onset_of_direct_absorption_at_10_per_μm_eV": 4.37, "direct_absorption_at_589_nm_per_μm": 0, "efficiency_of_an_ideal_solar_cell_0.5_μm_thick_by_direct_absorption_percent": 0.3}, "structure": {"cell": {"a": 6.66, "b": 11.536, "c": 11.896, "beta": 100.75}, "sites": [["Mn", "2a", 0, 0, 0], ["Ge", "2d", 0, 0.5, 0.5], ["Ge", "4g", 0, 0.3333, 0], ["Ge", "4h", 0, 0.1668, 0.5], ["Cl", "4i", 0.124, 0, 0.3733], ["Cl", "4i", 0.2781, 0, 0.8785], ["Cl", "8j", 0.1998, 0.1595, 0.1215], ["Cl", "8j", 0.1243, 0.3336, 0.372]], "relaxed_in": "r²SCAN+U+rVV10 (U = 1.7 eV on Mn)", "starting_structure": "a calculated one from the Alexandria database"}, "ground_state": {"method": "r²SCAN+U+rVV10", "program": "dft", "energy_above_hull_meV_per_atom": 78, "magnetic_order": "ferromagnetic", "kind_of_order_is_decided_in_this_method": false}, "notes_on_the_results": {"notes": ["Every transition is moved up by 0.63 eV, which makes the least direct gap 3.49 eV, as in HSE06. That is also its band gap. The calculated cell is nearly 3 copies of a smaller one, whose bands it folds together, so the least direct gap here may be an indirect gap of that smaller cell.", "The transition across r²SCAN+U+rVV10's least direct gap, at the zone-boundary point k = (0, 0, 0.5) in this cell's folded zone, is forbidden or nearly so: its Kane energy 2|p|²/m is under 0.01 eV. The first transition at that point whose mean Kane energy is 1 eV or more lies 0.92 eV higher.", "Direct absorption that is under 1 per μm, but can still matter in a thick piece, begins at the least direct gap of 3.49 eV.", "Some polarisation reaches 1 per μm at 3.72 eV, and at 4.22 eV all of them do, a spread of 0.50 eV. The first polarisation lies perpendicular to the ab plane and the last along a, 90° apart.", "Up to 10 eV, the mean ε₂, smoothed by 0.1 eV, has peaks of 7.9 at 6.2 eV, 7.7 at 7.4 eV and 2.3 at 9.6 eV.", "The remaining notes are on the crystal's structure and ground state.", "The magnetic order is undecided, since the lowest states are too close to rank with confidence."]}, "run_times": {"this_property": ["HSE06 single point with band energies (18 atoms, 24 k-points, bands at 4 k-points, spin-polarised): 56 s on 16 vCPUs (Intel Xeon).", "r²SCAN+U+rVV10 single point with independent-particle optics (18 atoms, 96 k-points, 174 bands, k·p interpolation between the k-points, spin-polarised): 81 s on 16 vCPUs (Intel Xeon).", "r²SCAN+U+rVV10 single point with independent-particle optics (18 atoms, 96 k-points, 1 k-point for the optics, 42 empty bands, spin-polarised): 1.8 min on 16 vCPUs (Intel Xeon).", "Together these used 66 vCPU-minutes."]}}